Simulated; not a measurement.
{"formula": "SrMnO3", "space_group": "C2/c", "property": "electric field gradients and quadrupole couplings", "method": {"name": "r²SCAN+U (U = 1.7 eV on Mn)", "program": "dft", "known_error": "In our tests on 74 crystals, none a known magnet or with a U, 83 quadrupole couplings lay typically 10% from the measured ones, but small ones can be far off, and in four salts with nearly degenerate d orbitals Fe's Mössbauer splittings were mostly 1.6 to 3 times too large."}, "notes": ["The gradients are for atoms at rest. Vzz is the tensor's principal value of largest size. A coupling is the size of eQVzz/h, for the isotope's tabulated quadrupole moment Q (Stone, IAEA, INDC(NDS)-0833, 2021). A site's number counts its element's sites in the structure's order.", "The gradients are those of the magnetic state, whose order, uneven filling of the orbitals or slight distortion can give a site a gradient or an asymmetry that the structure's symmetry forbids. Where it makes a site's atoms differ, the largest is given. An NQR line leaves out the hyperfine field of that order, which would split it.", "The remaining notes are on the crystal's structure and ground state.", "In our tests on oxides, the gap in r²SCAN with a U missed measured ones by 0.5 eV on average, and was about as often too wide as too narrow.", "r²SCAN+U can choose the wrong magnetic order, or give one to a crystal that really has none."], "values": {"sites": {"Sr": {"Vzz_1e21_V_per_m2": 4.88, "asymmetry": 0.37, "isotope": "87Sr", "quadrupole_coupling_size_MHz": 36.0, "highest_NQR_line_MHz": 5.94}, "Mn": {"Vzz_1e21_V_per_m2": -2.59, "asymmetry": 0.8, "Vzz_axis": "at 32° to its shortest bond (to O)", "isotope": "55Mn", "quadrupole_coupling_size_MHz": 20.7, "highest_NQR_line_MHz": 5.65}, "O1": {"Vzz_1e21_V_per_m2": -6.8, "asymmetry": 0.1, "isotope": "17O", "quadrupole_coupling_size_MHz": 4.21, "highest_NQR_line_MHz": 1.26}, "O2": {"Vzz_1e21_V_per_m2": -6.41, "asymmetry": 0.12, "isotope": "17O", "quadrupole_coupling_size_MHz": 3.97, "highest_NQR_line_MHz": 1.19}}}, "structure": {"cell": {"a": 5.525, "b": 9.445, "c": 4.849, "beta": 99.3}, "sites": [["Sr", "4e", 0, 0.3323, 0.25], ["Mn", "4a", 0, 0, 0], ["O", "4e", 0, 0.8455, 0.25], ["O", "8f", 0.2318, 0.0771, 0.2963]], "relaxed_in": "r²SCAN+U (U = 1.7 eV on Mn)", "starting_structure": "a calculated one from the Alexandria database"}, "ground_state": {"method": "r²SCAN+U", "program": "dft", "energy_above_hull_meV_per_atom": 45, "magnetic_order": "antiferromagnetic"}, "notes_on_the_results": {"notes": ["By Löwdin's projections, Mn's d orbitals hold 5.07 electrons, and dxy + dx²−y² − (dxz + dyz)/2 − dz² is −0.02, with z along the axis of Vzz. These counts move charge from anions to cations, so they compare only between sites with like neighbours, and to about 0.03 electron. A positive imbalance makes Vzz more positive, but uneven p orbitals, which aren't counted, often outweigh it.", "The remaining notes are on the crystal's structure and ground state.", "The crystal lies 45 meV per atom above another structure of this formula, one from the Materials Project in space group C222_1."]}, "run_times": {"this_property": ["r²SCAN+U single point with electric field gradients (20 atoms, 144 k-points, spin-polarised): 54 s on 16 vCPUs (Intel Xeon).", "r²SCAN+U single point (20 atoms, 144 k-points, spin-polarised): 21 s on 16 vCPUs (AMD EPYC).", "Together these used 20 vCPU-minutes."]}}